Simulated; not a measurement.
{"formula": "C9H6N2S", "space_group": "P-1", "property": "orbital make-up of the electronic states", "method": {"name": "r²SCAN+rVV10, with Löwdin's projections of the states", "program": "our DFT code", "known_error": "In our tests on 61 crystals, our DFT code and VASP agreed within 0.05 eV on a centre and 1 point on a share nine times in ten, but another choice of orbitals often changes a share by 10 to 60% of itself, and typically moves a centre by 0.1 eV, or by 0.3 for an early metal's d and 0.7 for a metal's p."}, "notes": ["Our DFT code projects the states on free atoms' orbitals, made orthogonal by Löwdin's method, and our own script averages over energy, so counts and shares are approximate.", "A shell's centre is the mean energy of the middle 80% of its filled states, over all its element's atoms, and its marks are the means around their 10% and 90% points. Its count includes its share of the bonds, so a formally empty shell has one too.", "What a shell has below the lowest energy that is counted, as in the 2s bands of N, O and F, is left out, so its count can be short.", "Energies are from the valence-band top, and states are counted down to −12 eV. A shell may have gaps between its marks, so its centre is a mean and needn't be a level. Weight in a distant band can pull a mark far out, and the centre too.", "The shares of the highest filled and the lowest empty state are means over any states that are degenerate with them. Those within 0.3 eV can differ, since a flatter band nearby can outweigh that state.", "The rest of the states lies in shells that aren't named, such as most elements' outer s, or in no orbital, as between the atoms.", "The remaining notes are on the crystal's structure and ground state.", "In a crystal of molecules, the gap in r²SCAN+rVV10 was typically 35 to 45% narrower than by G₀W₀ in our tests."], "structure": {"cell": {"a": 8.661, "b": 9.711, "c": 9.958, "alpha": 81.12, "beta": 80.19, "gamma": 87.78}, "sites": [["C", "2i", 0.004, 0.238, 0.1209], ["C", "2i", 0.0237, 0.2382, 0.6032], ["C", "2i", 0.0597, 0.6773, 0.2939], ["C", "2i", 0.1087, 0.1249, 0.1435], ["C", "2i", 0.1228, 0.1294, 0.3938], ["C", "2i", 0.1381, 0.1375, 0.6236], ["C", "2i", 0.1606, 0.0808, 0.2663], ["C", "2i", 0.1657, 0.0572, 0.0285], ["C", "2i", 0.1936, 0.0758, 0.5067], ["C", "2i", 0.3126, 0.426, 0.0949], ["C", "2i", 0.3298, 0.4435, 0.6052], ["C", "2i", 0.3331, 0.4127, 0.8492], ["C", "2i", 0.3742, 0.3693, 0.212], ["C", "2i", 0.3753, 0.3656, 0.9787], ["C", "2i", 0.3825, 0.3694, 0.7232], ["C", "2i", 0.4296, 0.8171, 0.7085], ["C", "2i", 0.4848, 0.2652, 0.1884], ["C", "2i", 0.487, 0.2568, 0.7012], ["H", "2i", 0.0219, 0.7101, 0.1946], ["H", "2i", 0.0357, 0.5663, 0.3264], ["H", "2i", 0.1864, 0.6891, 0.2814], ["H", "2i", 0.177, 0.1084, 0.722], ["H", "2i", 0.2455, -0.0047, 0.266], ["H", "2i", 0.2249, 0.5083, 0.0899], ["H", "2i", 0.2816, -0.0062, 0.5005], ["H", "2i", 0.2492, 0.499, 0.8497], ["H", "2i", 0.3031, 0.8095, 0.7418], ["H", "2i", 0.3403, 0.4017, 0.3123], ["H", "2i", 0.4582, 0.9277, 0.6946], ["H", "2i", 0.461, 0.7788, 0.6098], ["N", "2i", 0.0796, 0.6681, 0.9006], ["N", "2i", 0.2136, 0.0016, 0.9346], ["N", "2i", 0.2869, 0.5062, 0.5093], ["N", "2i", 0.4289, 0.8363, 0.319], ["S", "2i", 0.0145, 0.7422, 0.5627], ["S", "2i", 0.4873, 0.763, 0.9804]], "relaxed_in": "r²SCAN+rVV10", "starting_structure": "a measured one from the Crystallography Open Database"}, "values": {"filled_shells": {"C 2p": {"electrons_per_atom": 2.7, "centre_eV": -5.04, "lower_mark_eV": -9.5, "upper_mark_eV": -1.5}, "H 1s": {"electrons_per_atom": 0.7, "centre_eV": -5.58, "lower_mark_eV": -9.5, "upper_mark_eV": -3.4}, "N 2p": {"electrons_per_atom": 3.5, "centre_eV": -3.57, "lower_mark_eV": -4.8, "upper_mark_eV": -2.0}, "S 3p": {"electrons_per_atom": 3.8, "centre_eV": -3.36, "lower_mark_eV": -7.8, "upper_mark_eV": -1.0}}, "shares_within_0.3_eV_of_the_valence_band_top_percent": {"C 2p": 76, "N 2p": 20, "H 1s": 3, "S 3p": 1, "the rest": 1}, "shares_within_0.3_eV_of_the_conduction_band_bottom_percent": {"C 2p": 75, "N 2p": 15, "S 3p": 6, "H 1s": 2, "the rest": 2}, "shares_of_the_highest_filled_state_percent": {"C 2p": 79, "N 2p": 17, "H 1s": 2, "S 3p": 1, "the rest": 1}, "shares_of_the_lowest_empty_state_percent": {"C 2p": 75, "N 2p": 16, "S 3p": 5, "H 1s": 2, "the rest": 2}}, "ground_state": {"method": "r²SCAN+rVV10", "program": "our DFT code", "energy_above_hull_meV_per_atom": 321, "magnetic_order": "none"}, "notes_on_the_results": {"notes": ["The remaining notes are on the crystal's structure and ground state.", "Its volume ends 9% smaller than in the measured structure from which it began. The calculation leaves out thermal and zero-point expansion."]}, "run_times": {"this_property": ["Our DFT code, r²SCAN+rVV10 single point with density of states (72 atoms, 3×3×3 k-mesh, 252-point k-mesh for the density of states): 5.3 min on 16 vCPUs (Intel Xeon)."]}}